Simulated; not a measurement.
{"formula": "LiPtCd2", "space_group": "Fm-3m", "property": "relaxed structure and formation energy", "method": {"name": "r²SCAN", "program": "our DFT code", "known_error": "On alloys and other crystals with few anions or none in our tests, it missed measured formation enthalpies by 0.05 eV per atom and volumes by 1.5% on average. Its competing phases and elements may have used any of our builds. Put on one zero, their energies agreed within 0.13 meV per atom in nine of ten, but about one magnetic run in fifty ended in another state."}, "notes": ["A learned potential took the relaxation's first steps, and DFT finished it. No distortion of lower symmetry was looked for, except any that an order of spins or orbitals brings, so the crystal may be unstable against one.", "The values with spin–orbit coupling rest on a further run, with no atom moved. All the others leave it out. In our tests on six compounds, our DFT code and VASP differed by 0.01 eV per atom on average in the coupling's effect on the formation energy.", "The hull is built from a list of measured and predicted phases of these elements, in the same method. Most of those were relaxed by a learned potential and then loosely by DFT, which in a few left the potential's cell as it was.", "In our tests the cohesive energies of 22 transition metals missed by 0.4 eV per atom on average, and a compound carries its elements' errors in proportion.", "The states at the Fermi level are averaged over about 0.1 eV.", "The formation energy is relative to bcc Li, fcc Pt and hcp Cd.", "Our list of phases has no other structure of this formula, so none was compared.", "The relaxed crystal is itself among the listed phases, one from the Materials Project."], "values": {"formation_energy_eV_per_atom": -0.475, "energy_above_hull_meV_per_atom": 0, "cohesive_energy_eV_per_atom": 2.82, "band_gap_eV": 0.0, "states_at_fermi_level_per_eV_per_atom": 0.31, "unenhanced_sommerfeld_coefficient_mJ_per_K2_per_mol_of_atoms": 0.72, "density_g_per_cm3": 10.37, "volume_Å3_per_atom": 17.08, "magnetic_order": "none", "formation_energy_with_spin_orbit_eV_per_atom": -0.455, "band_gap_with_spin_orbit_eV": 0.0, "states_at_fermi_level_with_spin_orbit_per_eV_per_atom": 0.31, "dimensions_of_bonding": 3, "is_polar": false, "nearest_neighbours_Å": {"Li–Cd": 2.81, "Pt–Cd": 2.81}, "neighbours": {"Li": "8 Cd at 2.81 Å and 6 Pt at 3.24 Å", "Pt": "8 Cd at 2.81 Å and 6 Li at 3.24 Å", "Cd": "4 Li at 2.81 Å, 4 Pt at 2.81 Å and 6 Cd at 3.24 Å"}, "lowest_mixture_of_other_formulas": [{"formula": "Li3Pt2Cd4", "space_group": "C2/m", "share_of_atoms": 0.75, "formation_energy_eV_per_atom": -0.447, "structure_is_from": "Alexandria"}, {"formula": "PtCd2", "space_group": "P4/mmm", "share_of_atoms": 0.25, "formation_energy_eV_per_atom": -0.372, "structure_is_by_analogy": true}], "energy_above_that_mixture_meV_per_atom": -46}, "structure": {"cell": {"a": 6.49}, "sites": [["Li", "4a", 0, 0, 0], ["Pt", "4b", 0.5, 0.5, 0.5], ["Cd", "8c", 0.25, 0.25, 0.25]], "relaxed_in": "r²SCAN", "before_relaxation": {"source": "a calculated one from the Open Quantum Materials Database", "space_group": "Fm-3m", "cell": {"a": 6.529}, "sites": [["Li", "4a", 0, 0, 0], ["Pt", "4b", 0.5, 0.5, 0.5], ["Cd", "8c", 0.25, 0.25, 0.25]]}}, "notes_on_the_results": {"notes": ["No lower state came from starting with parallel spins."]}, "run_times": {"relaxation_and_ground_state": ["The learned potential PET-MAD, first guess at the structure, which DFT may not use (4 atoms): 11 s on 4 vCPUs (AMD EPYC).", "Our DFT code, r²SCAN single point, 4 runs (4 atoms): from 2 s (8×8×8 k-mesh, light settings) to 3 s (8×8×8 k-mesh, spin-polarised, light settings) on 4 vCPUs (AMD EPYC), summing to 11 s.", "Our DFT code, r²SCAN relaxation, 2 runs (4 atoms): 8 s (8×8×8 k-mesh, 4 steps) and 21 s (15×15×15 k-mesh, 5 steps) on 4 vCPUs (Intel Xeon).", "Our DFT code, r²SCAN single point with band energies (4 atoms, 9×9×9 k-mesh, bands at 108 k-points): 4 s on 4 vCPUs (AMD EPYC).", "Our DFT code, r²SCAN single point with density of states (4 atoms, 2,000 k-points): 5 s on 4 vCPUs (AMD EPYC).", "Our DFT code, r²SCAN+SOC single point with density of states (4 atoms, 2,000 k-points): 8 s on 16 vCPUs (Intel Xeon).", "Together these used 6.1 vCPU-minutes."]}}